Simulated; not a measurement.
{"formula": "Ca6P2NCl3", "space_group": "C2/m", "property": "relaxed structure and formation energy", "method": {"name": "r²SCAN", "program": "dft", "known_error": "On compounds other than oxides and halides in our tests, it missed measured formation enthalpies by 0.06 eV per atom and volumes by 1.6% on average. Its competing phases and elements may have used any of our builds. Put on one zero, their energies agreed within 0.13 meV per atom in nine of ten, but about one magnetic run in fifty ended in another state."}, "notes": ["A learned potential took the relaxation's first steps, and DFT finished it. No distortion of lower symmetry was looked for, except any that an order of spins or orbitals brings, so the crystal may be unstable against one.", "The hull is built from a list of measured and predicted phases of these elements, in the same method. Most of those were relaxed by a learned potential and then loosely by DFT, which in a few left the potential's cell as it was.", "A label such as Ca1 counts that element's sites, in the structure's order.", "The formation energy is relative to fcc Ca, black P (measured enthalpies usually start from red P or else from white P, which lies higher), N₂ molecules and Cl₂ molecules.", "Our list of phases has no other structure of this formula, so none was compared.", "The gap in r²SCAN is typically 20 to 30% too narrow, by our tests."], "values": {"formation_energy_eV_per_atom": -1.868, "energy_above_hull_meV_per_atom": 40, "cohesive_energy_eV_per_atom": 4.2, "band_gap_eV": 2.04, "gap_is_direct": false, "least_direct_gap_eV": 2.14, "density_g_per_cm3": 2.5, "volume_Å3_per_atom": 23.4, "magnetic_order": "none", "dimensions_of_bonding": 3, "is_polar": false, "nearest_neighbours_Å": {"Ca–N": 2.49, "Ca–P": 2.79, "Ca–Cl": 2.93}, "neighbours": {"Ca1": "1 N at 2.49 Å, 2 P at 2.79 Å and 3 Cl (2 at 2.93 and 1 at 3.21 Å) [CaNP₂Cl₃ octahedron, angles 80 to 99°]", "Ca2": "1 N at 2.49 Å, 2 P at 2.79 Å and 3 Cl (1 at 2.95, 1 at 2.99 and 1 at 3.32 Å) [CaNP₂Cl₃ octahedron, uneven bonds, angles 82 to 99°]", "P": "6 Ca at 2.79 Å", "N": "6 Ca at 2.49 Å", "Cl1": "6 Ca (4 at 2.99 and 2 at 3.21 Å)", "Cl2": "6 Ca (2 at 2.93, 2 at 2.95 and 2 at 3.32 Å)"}, "shortest_distances_of_other_pairs_Å": {"Ca–Ca": 3.42}, "lowest_mixture_of_other_formulas": [{"formula": "Ca2PCl", "space_group": "C2/c", "share_of_atoms": 0.667, "formation_energy_eV_per_atom": -1.948, "structure_is_by_analogy": true}, {"formula": "Ca2NCl", "space_group": "R-3m", "share_of_atoms": 0.333, "formation_energy_eV_per_atom": -1.828, "structure_is_from": "the Materials Project"}], "energy_above_that_mixture_meV_per_atom": 40}, "structure": {"cell": {"a": 6.943, "b": 12.075, "c": 7.074, "beta": 108.75}, "sites": [["Ca", "4i", 0.2363, 0, 0.7995], ["Ca", "8j", 0.2168, 0.1501, 0.2028], ["P", "4g", 0, 0.3324, 0], ["N", "2a", 0, 0, 0], ["Cl", "2d", 0, 0.5, 0.5], ["Cl", "4h", 0, 0.1578, 0.5]], "relaxed_in": "r²SCAN", "before_relaxation": {"source": "a calculated one from the Alexandria database", "space_group": "C2/m", "cell": {"a": 6.969, "b": 12.128, "c": 7.144, "beta": 108.57}, "sites": [["Ca", "4i", 0.2374, 0, 0.8004], ["Ca", "8j", 0.2161, 0.1502, 0.2011], ["P", "4g", 0, 0.3323, 0], ["N", "2a", 0, 0, 0], ["Cl", "2d", 0, 0.5, 0.5], ["Cl", "4h", 0, 0.1572, 0.5]]}}, "notes_on_the_results": {"notes": ["Through its 2 P, 1 N and 3 Cl, each Ca shares edges with 12 Ca, and corners with 6 Ca (Ca–N/P/Cl–Ca 171 to 180°).", "No moments survive from a start with parallel spins.", "The band gap is indirect, from a point near k = (0.68, 0, −0.31) to the zone-boundary point k = (0.5, 0.5, −0.5). The least direct gap lies at the zone-boundary point k = (0, 1, 0). Here k is in the reciprocal axes of the conventional cell."]}, "run_times": {"relaxation_and_ground_state": ["The learned potential PET-MAD, first guess at the structure, which DFT may not use (12 atoms): 15 s on 4 vCPUs (AMD EPYC).", "r²SCAN single point, 2 runs (12 atoms): 24 s (36 k-points, spin-polarised) and 29 s (135 k-points) on 4 vCPUs (Intel Xeon).", "r²SCAN relaxation (12 atoms, 36 k-points, 4 steps): 20 s on 4 vCPUs (Intel Xeon).", "r²SCAN single point with band energies (12 atoms, 36 k-points, bands at 66 k-points): 7 s on 16 vCPUs (Intel Xeon).", "r²SCAN single point with band energies, 3 runs (12 atoms, 36 k-points): from 13 s (bands at 15 k-points) to 19 s (bands at 25 k-points) on 4 vCPUs (Intel Xeon), summing to 48 s.", "Together these used 11 vCPU-minutes."]}}